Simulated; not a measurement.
{"formula": "Fe15Ni", "space_group": "Pm-3m", "property": "phonon-limited electrical resistivity", "method": {"name": "Harmonic phonons and their coupling to each spin's electrons by linear response in PBEsol, without spin–orbit coupling, and then the Boltzmann equation with the spins held in the ground state's order, whose result our own script scales to the converged plasma energies", "program": "dft", "known_error": "It leaves out magnons and disorder of the spins, and in our tests it gave 0.24 to 0.79 times the measured resistivities of seven magnets that are ordered at 300 K, and Fe's current a polarisation of 21%, against 77% measured in a film (arXiv:2412.20531)."}, "notes": ["Its metals are perfectly ordered here, and a real alloy of them may not be. The resistivity is the ordered model's. Scattering by disorder is left out, and can far outweigh the phonons', so the disordered alloy's may be many times higher.", "The mesh of phonons stands for a supercell 11 Å wide.", "The current is shared between the spins by Ziman's formula, as if only phonons scattered, and no collision flipped a spin.", "Magnons and disorder of the spins are left out. They add to the resistivity and mix the two spins' currents, the more so the nearer the ordering temperature is, which isn't calculated here.", "A magnet's phonons are interpolated plainly, with no correction from the mesh for the Fermi surface, which can put λ a fifth or more off.", "These numbers are for spins that are held in order, which can itself make directions differ. If the real crystal orders only below 300 K, or not at all, then at 300 K its current isn't polarised, and any disordered moments may scatter more than the phonons do.", "It's in PBEsol since we don't run r²SCAN's linear response on magnets.", "The remaining notes are on the crystal's structure and ground state.", "r²SCAN can give a metal moments that are too large, or that the real one lacks, and can choose the wrong order."], "caution": "Some of these results are doubtful; see the notes after them.", "structure": {"cell": {"a": 5.709}, "sites": [["Fe", "1a", 0, 0, 0], ["Fe", "3c", 0, 0.5, 0.5], ["Fe", "3d", 0.5, 0, 0], ["Fe", "8g", 0.2505, 0.2505, 0.2505], ["Ni", "1b", 0.5, 0.5, 0.5]], "relaxed_in": "r²SCAN", "starting_structure": "a guess, made by putting other elements into another crystal's structure, and relaxing or resizing it with learned potentials"}, "values": {"resistivity_300K_microohm_cm": 17, "current_weighted_mean_free_path_300K_nm": 7.0, "currents_spin_polarisation_towards_the_majority_percent": 42, "carriers_by_spin": {"majority": {"plasma_energy_eV": 3.7, "states_at_fermi_level_per_eV_per_atom": 0.72, "electron_phonon_coupling_lambda": 0.34, "transport_electron_phonon_coupling": 0.34}, "minority": {"plasma_energy_eV": 2.6, "states_at_fermi_level_per_eV_per_atom": 0.47, "electron_phonon_coupling_lambda": 0.36, "transport_electron_phonon_coupling": 0.43}}}, "ground_state": {"method": "r²SCAN", "program": "dft", "energy_above_hull_meV_per_atom": 0, "magnetic_order": "ferromagnetic"}, "notes_on_the_results": {"notes": ["The values aren't for the structure given, but for the one to which it relaxes again in PBEsol, where its volume is 6.2% smaller. The moments within its atoms' spheres are 20% below the ground state's, and its net moment is 33.98 μB per formula unit, against the ground state's 40.43.", "Any mean free path isn't scaled to the converged plasma energies, and its convergence wasn't checked. With an eighth of the points on the mesh for the Fermi surface, the resistivity differs by 3%. For a spin that carries much of the current, the density of states on the mesh for the Fermi surface is 6% above the converged one, so λ is probably about as much too high. The phonons' own mesh wasn't refined."]}, "run_times": {"this_property": ["PBEsol single point, 2 runs (16 atoms, spin-polarised): 10 s (54 k-points) and 21 s (500 k-points) on 4 vCPUs (AMD EPYC).", "PBEsol relaxation (16 atoms, 256 k-points, spin-polarised, 6 steps): 12 s on 16 vCPUs (AMD EPYC).", "PBEsol DFPT electron–phonon coupling with its ground state and Boltzmann resistivity (16 atoms, 6×6×6 k-mesh, 2×2×2 q-mesh, 16×16×16 fine k- and q-mesh, spin-polarised): 82 min on 60 vCPUs (Intel Xeon).", "Together these used 82 vCPU-hours."]}}